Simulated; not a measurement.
{"material": "amorphous Sb₅₄Ge₁₃Te₃₃", "nominal_atomic_percent": {"Ge": 13.0, "Sb": 54.0, "Te": 33.0}, "how_its_cells_were_made": "A learned potential (a NEP) cooled 6 melts of about 100 atoms (starting temperature 1200 K) at 0.7 to 2.1 K/ps, under 0.3 GPa, and another, PET-MAD, annealed them. VASP, in r²SCAN+rVV10 without spin, then relaxed each glass's atoms and volume at 0 K. The melts were cooled under a load, which was chosen to bring six trial glasses near their measured densities. So fast a quench leaves more disorder than a real glass has, and the composition may really crystallise or unmix.", "cell": "Number 6 of 6. One cell's values scatter about the glass's.", "atoms_in_the_cell": {"Ge": 13, "Sb": 54, "Te": 33}, "structure": {"method": "A learned potential's quench, last relaxed in r²SCAN+rVV10 by our DFT code.", "cubic_cell_side_angstrom": 14.795, "positions_angstrom": {"Ge": [[12.51, 5.01, 1.36], [3.83, 4.8, 3.62], [12.98, 6.65, 14.37], [9.32, 12.35, 11.68], [5.51, 11.96, 8.96], [7.32, 11.27, 10.67], [1.77, 2.5, 5.67], [5.56, 7.63, 10.27], [10.13, 8.05, 1.29], [11.97, 5.89, 3.71], [11.53, 0.91, 0.47], [8.82, 14.7, 7.31], [3.83, 5.73, 1.29]], "Sb": [[11.05, 6.6, 12.55], [9.94, 3.36, 3.57], [3.02, 14.3, 7.9], [8.6, 8.51, 8.33], [10.37, 11.25, 8.55], [8.02, 1.77, 13.97], [7.45, 10.45, 2.85], [0.25, 3.5, 13.42], [13.6, 12.22, 6.0], [7.48, 13.47, 5.3], [4.38, 0.16, 0.42], [9.01, 6.08, 14.55], [11.15, 14.16, 8.65], [3.83, 5.82, 11.31], [11.8, 3.0, 7.62], [5.59, 3.78, 10.1], [7.65, 4.02, 12.19], [3.3, 6.16, 7.35], [7.81, 1.32, 3.47], [3.87, 12.11, 4.85], [8.01, 2.47, 7.59], [6.38, 2.74, 1.38], [9.68, 3.27, 10.25], [12.46, 7.22, 6.68], [12.64, 8.93, 0.92], [0.62, 6.41, 13.26], [5.94, 0.09, 12.81], [10.55, 3.4, 0.61], [4.88, 4.7, 13.83], [14.78, 3.59, 1.5], [1.43, 3.4, 9.86], [14.7, 11.4, 3.36], [9.59, 12.36, 3.55], [6.87, 7.99, 14.07], [12.52, 9.89, 10.0], [0.58, 0.26, 6.5], [5.99, 2.36, 5.53], [3.34, 9.62, 1.34], [1.61, 14.32, 10.53], [13.94, 4.93, 7.66], [3.0, 2.48, 13.77], [3.5, 1.72, 11.04], [7.85, 8.7, 11.15], [2.69, 12.73, 14.34], [7.71, 5.11, 2.53], [12.48, 2.04, 4.88], [1.95, 6.39, 4.81], [1.95, 10.04, 11.26], [1.41, 7.5, 9.31], [8.67, 10.05, 0.31], [9.56, 0.31, 11.02], [3.37, 3.29, 7.69], [6.13, 5.17, 4.95], [13.42, 12.34, 13.31]], "Te": [[6.72, 11.04, 6.66], [6.9, 6.02, 8.55], [13.92, 12.42, 10.27], [14.23, 1.44, 8.94], [7.0, 14.7, 9.29], [11.61, 14.21, 5.23], [9.62, 4.57, 6.36], [3.13, 9.45, 4.3], [3.17, 2.26, 3.44], [13.57, 8.13, 3.42], [7.04, 12.21, 13.26], [2.21, 11.69, 7.2], [0.58, 14.44, 13.78], [12.13, 0.5, 12.7], [12.73, 12.43, 1.67], [0.43, 10.13, 13.72], [11.23, 10.55, 5.92], [5.29, 11.98, 1.91], [14.55, 9.02, 7.44], [3.57, 12.51, 11.57], [9.68, 7.45, 3.79], [3.93, 8.95, 12.95], [5.55, 7.7, 1.88], [10.95, 7.12, 9.07], [10.94, 10.26, 12.44], [1.75, 13.59, 3.42], [1.57, 6.98, 1.34], [9.43, 14.18, 1.21], [14.76, 4.29, 4.88], [13.72, 0.98, 2.01], [14.01, 6.22, 10.62], [4.17, 9.38, 8.85], [11.68, 3.82, 12.34]]}}, "density": {"method": "The volume that VASP's r²SCAN+rVV10 gave after the learned potential's quench.", "known_error": "It was about 4% under the measured density in 32 chalcogenide glasses and films.", "g_per_cm3": 6.01}, "thermal_conductivity": {"method": "Calculated by the harmonic theory of Allen and Feldman, in r²SCAN+rVV10 without spin, by our plane-wave PAW DFT code. That relaxed the cell's atoms again at its volume, to 0.003 eV/Å, and found its force constants by perturbation theory, at 300 eV and Γ. They were interpolated to 4×4×4 wavevectors. The long-ranged forces of the Born charges are left out in this cell, where the filled and empty levels at that k-point, which may be a defect's, lie within 0.5 eV, and the levels there are smeared by 0.05 eV. A mode's diffusivity sums its couplings to the others by the heat flux, and we gave that sum's delta function a Gaussian's standard deviation of 0.29 meV, which is four spacings of the lower half of the modes. The modes have Bose–Einstein statistics, and the structure is frozen at every temperature. Anharmonicity, the long free paths of sound waves, any electrons' heat and a film's interfaces are left out.", "known_error": "It usually reads low, and it failed its check on changes. For about 35 chalcogenide glasses and films at room temperature, it gave a median of about 0.75 of the measured value, and 0.6 to 1.15 for eight in ten. Most bulk selenides read about 0.7, as did Ge₂Sb₂Te₅, the best-measured film, while one laboratory's films and two Te-rich glasses mostly read high. It followed the changes among bulk Ge–Ga–Se glasses, but among like tellurides it did worse than assuming none. Other temperatures are unchecked, and many such glasses soften or crystallise below 600 K.", "at_300_k_w_per_m_k": 0.184, "along_x_y_and_z_at_300_k_w_per_m_k": [0.174, 0.189, 0.188], "by_temperature_w_per_m_k": {"100 K": 0.172, "150 K": 0.179, "200 K": 0.182, "250 K": 0.183, "300 K": 0.184, "400 K": 0.185, "500 K": 0.185, "600 K": 0.185}}, "notes_on_the_results": {"remarks": ["4 of the 6 melts showed Bragg peaks at first, and ended amorphous only when cooled again, faster."]}, "run_times": ["r²SCAN+rVV10 relaxation, perturbation theory and Allen–Feldman sums in our DFT code (100 atoms): 2,908 s on 16 vCPUs (AMD EPYC)."]}